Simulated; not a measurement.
{"formula": "YbPtSb", "space_group": "F-43m", "property": "Mössbauer parameters", "of": {"nucleus": "121Sb"}, "method": {"name": "r²SCAN", "program": "dft", "known_error": "In our tests its isomer shifts missed 16 measured ones by 0.5 mm/s on average, and its quadrupole couplings missed 83 measured ones of various elements, three of them Sb's, by 10% in the median."}, "notes": ["The parameters are for atoms at rest. Velocities are for the γ ray of 37.13 keV. The coupling is eQVzz, for the ground level's tabulated quadrupole moment Q of −543 mb (Stone, IAEA, INDC(NDS)-0833, 2021).", "The hyperfine field rests on the calculated magnetic order, leaves out its orbital and dipolar parts, and isn't given as a value. At Sb in Pd₂MnSb it was 15% too large (Phys. Rev. C 13, OSTI 7362589).", "The isomer shift is against InSb, from the density at the nucleus by a straight line that is fitted to the measured shifts of 16 sites. In our tests that line put InSb itself at +0.47 mm/s, and not at zero. How well it ranks similar crystals hasn't been tested.", "Spin–orbit coupling is left out, which can move the gradients at and beside Yb, Pt and Sb. In our tests it moved some heavy elements' by next to nothing, and Bi's in Bi₂Se₃ by over half.", "The gradients are those of the magnetic state, whose order, uneven filling of the orbitals or slight distortion can give a site a gradient or an asymmetry that the structure's symmetry forbids.", "The remaining notes are on the crystal's structure and ground state.", "r²SCAN binds trivalent Yb too weakly, by about 0.6 eV for each Yb atom beyond its usual error, and divalent YbCl₂ by 0.4, in our tests against measurement. It also puts Yb's filled 4f levels too high, which narrows the gap of a compound of divalent Yb or closes it.", "r²SCAN can give a metal moments that are too large, or that the real one lacks, and can choose the wrong order."], "caution": "The crystal's structure or ground state is in some doubt; see the notes after the results.", "values": {"sites": {"Sb": {"isomer_shift_mm_per_s": 1.22, "quadrupole_coupling_mm_per_s": 0.04, "Vzz_1e21_V_per_m2": -0.091, "asymmetry": 0, "Vzz_axis": "along ⟨111⟩ (towards a neighbouring Pt)", "contact_hyperfine_field_T": null}}}, "structure": {"cell": {"a": 6.568}, "sites": [["Yb", "4a", 0, 0, 0], ["Pt", "4c", 0.25, 0.25, 0.25], ["Sb", "4b", 0.5, 0.5, 0.5]], "relaxed_in": "r²SCAN", "starting_structure": "a calculated one from the Materials Project"}, "ground_state": {"method": "r²SCAN", "program": "dft", "energy_above_hull_meV_per_atom": 5, "magnetic_order": "antiferromagnetic", "kind_of_order_is_decided_in_this_method": false}, "notes_on_the_results": {"notes": ["At Sb the calculation gives a contact hyperfine field of size 0.2 T.", "By Löwdin's projections, Sb's valence shell holds 1.42 s and 3.49 p electrons, of which the p orbital along the axis of Vzz holds 1.16 electrons, and the two across it 1.16 each on average. These counts move charge from anions to cations, so they compare only between sites with like neighbours, and to about 0.03 electron. In our tests an imbalance of under 0.2 electron followed the gradient poorly. In a few test crystals an s electron was worth about −19 mm/s of shift, and a p electron +1.", "The structure's symmetry would allow no gradient at Sb, but the magnetic order, or a distortion too slight to be shown, breaks that symmetry.", "The remaining notes are on the crystal's structure and ground state.", "The crystal lies 5 meV per atom above another structure of this formula, one built by analogy with a form of CaPtSb, in space group Pnma.", "The magnetic order is undecided, since the states that were compared may fill their orbitals differently."]}, "run_times": {"this_property": ["r²SCAN single point with electric field gradients, 2 runs (6 atoms, spin-polarised): 42 s (1,372 k-points) and 68 s (2,916 k-points) on 16 vCPUs (AMD EPYC).", "r²SCAN single point (6 atoms, 784 k-points, spin-polarised): 1.7 min on 4 vCPUs (AMD EPYC).", "Together these used 36 vCPU-minutes."]}}